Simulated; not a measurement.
{"formula": "NiSO4", "space_group": "Cmcm", "property": "relaxed structure and ground state", "method": {"name": "optB88-vdW", "program": "VASP 6.6.1", "in_general": "The crystal is relaxed with density functional theory in VASP, a plane-wave PAW code, using optB88-vdW, a nonlocal van der Waals functional, with spin. DFT starts from a learned potential's guess (PET-MAD or PET-OMat) where that lies near the starting structure, and from the starting structure too where the guess goes far. A few collinear magnetic orders are tried wherever a moment survives, and the relaxation keeps the starting symmetry unless such an order lowers it. All this is at 0 K, for perfectly ordered crystals, without zero-point energy, spin–orbit coupling or a Hubbard U. VASP gives the energies, forces and stresses, and our own optimiser moves the atoms and the cell, with the stress corrected for the finite cutoff.", "caveats": ["This functional's exchange is a GGA's, which makes a magnetic insulator's gap far too narrow, or closes it. In our test rev-vdW-DF2 gave NiCl₂ 1.0 eV, where HSE06 gave 4.2."]}, "notes": ["This functional's exchange is a GGA's, which makes a magnetic insulator's gap far too narrow, or closes it. In our test rev-vdW-DF2 gave NiCl₂ 1.0 eV, where HSE06 gave 4.2."], "structure": {"cell": {"a": 5.205, "b": 7.862, "c": 6.296}, "sites": [["Ni", "4a", 0, 0, 0], ["S", "4c", 0, 0.353, 0.25], ["O", "8f", 0, 0.2533, 0.0525], ["O", "8g", 0.2362, 0.4686, 0.25]], "relaxed_in": "optB88-vdW", "starting_structure": "a measured one from the Crystallography Open Database", "before_relaxation": {"space_group": "Cmcm", "cell": {"a": 5.155, "b": 7.842, "c": 6.338}, "sites": [["Ni", "4a", 0, 0, 0], ["S", "4c", 0, 0.36, 0.25], ["O", "8f", 0, 0.25, 0.05], ["O", "8g", 0.25, 0.48, 0.25]]}}, "values": {"volume_Å3_per_atom": 10.73, "density_g_per_cm3": 3.99, "formation_energy_eV_per_atom": -1.229, "band_gap_eV": 1.18, "least_direct_gap_eV": 1.31, "magnetic_order": "antiferromagnetic", "net_spin_moment_μB_per_formula_unit": 0.0, "largest_atomic_spin_moment_μB": 1.58}, "measured": ["Measured at an unlisted temperature: a = 5.155 Å, b = 7.842 Å and c = 6.338 Å (Dimaras, Acta Crystallographica 10, 313, 1957; COD 2310561). The relaxed volume is 0.6% larger. In the measured cell, the relaxed fractional coordinates put every atom within 0.12 Å of its measured place. One S atom's 4 nearest O in the measured crystal lie at a mean of 1.56 Å, and in the relaxed one the same atoms lie at a mean of 1.50 Å. Either the calculation or the measurement may be at fault, since published coordinates are often much less sure than the cell."], "notes_on_the_results": {"notes": ["Relaxed NiSO₄: space group Cmcm, 12 atoms in the primitive cell, 10.73 Å³ per atom, 3.99 g/cm³", "Neighbours: Ni has 6 O (2 at 2.02 and 4 at 2.10 Å) [NiO₆ octahedron, angles 82 to 98°]. S has 4 O (2 at 1.47 and 2 at 1.53 Å). O1 has 1 S at 1.47 Å and 1 Ni at 2.02 Å (S–O–Ni 132°). O2 has 1 S at 1.53 Å and 2 Ni at 2.10 Å. The shortest Ni–Ni distance is 3.15 Å.", "DFT ends in this structure both from the starting structure and from a learned potential's guess.", "Formation energy: −1.229 eV per atom, from ferromagnetic fcc Ni (space group Fm-3m), orthorhombic S₈ (space group Fddd) and O₂ molecules.", "Magnetism: antiferromagnetic, with no net moment. Spins are parallel out to 3.15 Å, and opposed in all of the Ni–Ni pairs at 4.71 Å and in none at 5.20 Å. The spins form alternating (010) layers, 3.9 Å apart. The moments within atomic spheres, whose radii are about 0.4 of each atom's shortest bond and so grow with it, are Ni ±1.58, O2 ±0.07 μB.", "This is the lowest state found from ten collinear starts. On the structure relaxed from parallel spins, rougher runs with fewer k-points give the states these energies in meV per Ni, by the share of Ni–Ni pairs that are opposed: this order (none at 3.15 Å and all at 4.72 Å), −36; all at 3.15 Å and none at 4.72 Å, −32; all at 3.15 Å and half at 4.72 Å, −30; none at 3.15 Å and half at 4.72 Å, −28; parallel, 0. With each relaxed and with the full k-points, this state lies 34 meV per Ni below parallel spins. The list leaves out further states, from −27 up.", "Band gap (optB88-vdW): 1.18 eV, indirect. The least direct gap is 1.31 eV. That is in the zone of the magnetic cell, which is twice as large as the crystal's primitive cell and folds its bands."]}, "run_times": {"this_calculation": ["VASP, optB88-vdW single point, 12 runs (12 atoms): from 35 s (60 k-points, light settings) to 2.5 min (192 k-points, spin-polarised) on 16 vCPUs, summing to 16 min.", "VASP, optB88-vdW single point, 8 runs (24 atoms, spin-polarised): from 75 s (36 k-points, light settings) to 4.7 min (72 k-points) on 32 vCPUs, summing to 17 min.", "The learned potential PET-OMat, finite-difference Hessian to precondition DFT's relaxation, 3 runs: from 7 s (24 atoms) to 11 s (12 atoms) on 4 vCPUs (AMD EPYC), summing to 28 s.", "VASP, optB88-vdW relaxation, 2 runs (12 atoms, spin-polarised): 4.8 min (48 k-points, 5 steps) and 4.8 min (96 k-points, 4 steps) on 16 vCPUs (AMD EPYC).", "VASP, optB88-vdW relaxation (24 atoms, 24 k-points, spin-polarised, 3 steps): 4.3 min on 32 vCPUs (AMD EPYC).", "VASP, optB88-vdW single point with band energies (24 atoms, 72 k-points, bands at 114 k-points, spin-polarised): 16 min on 32 vCPUs (AMD EPYC).", "Together these used 27 vCPU-hours."]}}